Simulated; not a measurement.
{"material": "amorphous SiO₂/largely crystalline HfO₂ with an oxide layer of 50% Lu and 50% Pm", "family": "dipole layers between amorphous silica and largely crystalline hafnia", "design": {"dopant": "Lu", "codopant": "Pm", "share": 50}, "added_cations_1e14_per_cm2": {"Lu": 3.63, "Pm": 3.63}, "method": "Learned potentials made this structure. NEP89 quenched the two films, and PET-MAD relaxed them, and then, with every mass set to 25 u, melted the middle of the stack at 5000 K, held it at 3200 K for 4.5 ps, cooled it to 1400 K in 9 ps and then to 100 K, and relaxed it. r²SCAN in our DFT code at 500 eV (PAW, Γ point, dipole correction) then relaxed it for up to 12 steps, towards 0.12 eV/Å. Atoms tagged 0 stayed where the potentials put them, and those tagged 2 moved as one body. The undoped stacks' and crystalline oxides' values were calculated beforehand in our DFT code, with the same PAW files. A threshold shift is the vacuum step of a blank, which is the same stack with a layer of HfO₂, less this stack's. The learned potential is poor for open 4f shells, so it melted La in place of Pm, and only the DFT relaxation tells the two apart. There Pm is trivalent, with its 4f electrons held in the core, so their levels are left out of the gap.", "check_against_measurements": "This method missed its check: for six elements, differences between mean shifts were 0.32 V off, where 0.25 was allowed and predicting no change gives 0.44. That supports a large change's direction, and not its size. The other quantities are unchecked. No measured shift was compared for Lu. No measured shift was compared for Pm.", "limits": "There is no silicon channel, gate metal or fixed charge, and the layer was put at the interface by hand. The potentials have no explicit long-range electrostatics. PET-MAD's energies favour large dipoles more than r²SCAN's do, so it probably exaggerates differences between layers. The slab's free faces can set its gap. The melt's height is fixed by an assumed volume for each oxide, which the added thickness mostly repeats.", "note": "This is one small glass. Its step scatters from glass to glass by 0.6 to 1.2 V, depending on the layer, so only the mean of many is a prediction. A state's shares are as our DFT code divides it among the atoms, and another division would give other shares.", "caution": "Some of these results are doubtful; see the notes after them.", "zero_of_the_shifts": "The blank only adds HfO₂ to HfO₂, which should shift nothing, yet its vacuum step lies 0.26 ± 0.05 V from that of the stack with no layer, for an unknown cause. So the zero of these shifts is unsure by about that much, and those from the blank were mostly more negative than the measured ones.", "threshold_shift_of_all_cells_V": {"mean": -0.48, "standard_error": 0.073, "cells": 127, "mean_from_the_stack_with_no_layer": -0.215}, "r2SCAN": {"vacuum_step_hafnia_less_silica_eV": 0.143, "slab_gap_eV": 2.747, "highest_filled_state_shares": {"O": 0.96, "Si": 0.0, "Hf": 0.04, "Lu": 0.0, "Pm": 0.0}, "lowest_empty_state_shares": {"O": 0.47, "Si": 0.51, "Hf": 0.0, "Lu": 0.0, "Pm": 0.02}, "threshold_shift_V": -1.766, "largest_force_left_eV_per_angstrom": 0.087, "dopants": {"Lu": {"effective_coordination_number": 5.61, "oxygen_bond_angstrom": 2.237, "share_of_its_oxygens_on_Si": 0.32, "share_of_its_oxygens_on_Hf": 0.73}, "Pm": {"effective_coordination_number": 5.53, "oxygen_bond_angstrom": 2.388, "share_of_its_oxygens_on_Si": 0.63, "share_of_its_oxygens_on_Hf": 0.42}}, "Si_O_Si_bridges": 39, "oxygens_on_one_Si": 17, "O_O_bonds": 0}, "structure_from_the_learned_potentials": {"cell_angstrom": [10.5, 10.5, 29.0], "elements": "O Si O Si O O O Si Si Si Si O O O O O O O Si O O O O O O O O Si Si O O O Si Si Si Si O O O O O Si O Si Si O O Si O O O Si Si Si O O Si O O O O O O O O O O Si Si O O Si O O O O Hf O Hf O Hf O O O O O O O Hf O O O O Hf O Hf Hf Hf Hf Hf O O O O O O O O Hf Hf O O O O O O O O Hf Hf O O Hf O Hf O O Hf O Hf O Hf O O Hf O Hf O Hf Hf O Hf O O O O O O Lu Pm O Lu Lu O Pm Pm O Lu O O O O Pm O", "tags": "11100011011101111000110011011101001011001111000111100000000100000100000112211211111112122112122122112222121111211122211212222222211211212212112211111111111111111111", "positions_angstrom": [[8.185, 3.168, 14.279], [0.182, 10.328, 13.7], [4.499, 8.903, 12.604], [8.991, 2.382, 6.205], [5.299, 9.043, 7.104], [9.316, 6.219, 5.119], [0.01, 4.546, 17.817], [5.28, 0.139, 16.631], [4.609, 7.704, 7.687], [9.081, 3.476, 10.56], [5.602, 7.755, 12.429], [1.652, 0.051, 10.244], [9.418, 9.768, 7.466], [5.071, 6.342, 11.564], [6.835, 5.816, 9.542], [1.436, 8.159, 11.394], [3.326, 4.921, 9.989], [3.86, 3.095, 7.992], [1.38, 1.75, 6.564], [6.755, 5.609, 5.111], [7.838, 3.783, 11.618], [4.774, 7.599, 9.273], [10.026, 8.776, 5.118], [5.055, 3.831, 5.852], [1.458, 9.149, 13.768], [6.08, 2.604, 9.479], [8.08, 2.36, 7.559], [1.192, 7.69, 12.922], [7.63, 4.211, 13.174], [8.258, 5.684, 13.359], [10.437, 7.407, 7.317], [4.821, 0.74, 15.169], [5.292, 5.45, 5.785], [2.692, 6.386, 6.136], [2.678, 0.946, 9.302], [8.342, 5.941, 8.745], [6.628, 8.084, 11.167], [9.213, 4.897, 9.637], [0.071, 2.704, 6.477], [8.96, 0.892, 5.5], [0.004, 3.266, 11.21], [0.628, 9.443, 10.85], [2.155, 6.538, 13.292], [9.26, 6.522, 14.309], [9.948, 10.167, 5.968], [8.339, 5.241, 7.304], [8.464, 3.611, 5.286], [7.298, 1.776, 8.852], [2.244, 0.348, 15.508], [6.071, 7.179, 13.828], [9.704, 10.217, 14.987], [4.161, 2.634, 6.47], [5.199, 0.071, 7.619], [8.218, 5.172, 5.685], [0.951, 0.298, 5.966], [2.693, 2.35, 5.798], [10.4, 7.28, 5.686], [2.547, 5.174, 7.229], [3.906, 0.121, 8.597], [10.193, 8.819, 9.713], [8.208, 7.57, 8.586], [5.4, 6.366, 7.152], [3.919, 6.022, 5.102], [6.625, 0.3, 8.327], [1.715, 1.569, 8.127], [3.133, 2.086, 10.339], [4.995, 1.237, 6.493], [9.597, 8.398, 8.316], [3.162, 4.442, 8.557], [3.12, 7.67, 7.03], [1.366, 6.71, 5.284], [5.903, 6.932, 10.238], [0.506, 2.636, 20.239], [1.923, 9.668, 23.894], [1.924, 6.17, 23.898], [0.372, 6.051, 20.241], [3.807, 5.329, 19.922], [1.921, 2.667, 23.894], [3.506, 9.841, 14.084], [9.949, 5.494, 15.35], [3.922, 2.251, 19.022], [8.274, 5.24, 18.933], [7.932, 2.322, 17.111], [5.599, 6.241, 20.291], [2.629, 6.1, 16.258], [4.328, 4.42, 21.885], [4.968, 4.549, 18.437], [9.577, 4.425, 21.884], [3.074, 7.918, 23.47], [2.751, 0.782, 19.36], [7.636, 7.596, 17.774], [9.581, 7.917, 21.885], [10.155, 7.371, 13.272], [3.07, 0.918, 23.467], [6.848, 0.92, 22.081], [2.091, 0.301, 17.533], [0.488, 9.668, 22.365], [5.738, 6.169, 22.369], [0.914, 7.824, 19.42], [10.038, 0.93, 19.742], [9.574, 0.924, 21.882], [1.603, 4.42, 22.08], [9.614, 9.672, 23.833], [9.612, 2.672, 23.834], [8.628, 2.594, 19.78], [9.616, 6.169, 23.84], [7.104, 5.439, 16.497], [0.407, 9.63, 20.197], [3.316, 7.734, 17.095], [9.103, 6.054, 17.119], [6.852, 4.421, 22.079], [8.282, 0.032, 18.957], [5.682, 2.388, 20.096], [3.048, 3.547, 13.041], [4.324, 0.919, 21.884], [7.175, 6.169, 23.898], [4.365, 9.67, 23.842], [1.342, 3.27, 15.416], [6.457, 6.023, 18.522], [8.319, 0.92, 23.466], [4.093, 8.233, 15.275], [4.365, 6.167, 23.838], [8.324, 7.919, 23.469], [1.608, 7.919, 22.078], [3.07, 4.417, 23.468], [7.172, 2.671, 23.896], [6.855, 7.918, 22.08], [5.734, 2.671, 22.368], [7.174, 9.668, 23.895], [7.185, 1.69, 18.856], [0.087, 0.735, 17.748], [5.736, 9.668, 22.369], [2.753, 6.823, 19.106], [10.109, 7.62, 17.931], [0.485, 2.67, 22.365], [3.192, 1.014, 13.098], [8.322, 4.42, 23.468], [1.599, 0.919, 22.078], [9.868, 4.296, 19.752], [0.487, 6.17, 22.369], [5.473, 1.461, 17.619], [2.948, 2.254, 14.815], [4.33, 7.925, 21.887], [4.362, 2.669, 23.837], [4.09, 9.828, 17.355], [2.948, 2.195, 17.191], [6.68, 9.821, 16.437], [8.559, 2.042, 9.902], [2.069, 4.282, 17.125], [3.894, 5.615, 14.149], [0.61, 1.39, 13.623], [8.843, 9.34, 17.078], [1.693, 2.322, 11.96], [8.589, 7.562, 15.412], [9.854, 2.246, 15.613], [6.289, 3.342, 15.847], [6.011, 4.16, 13.396], [6.395, 7.681, 15.86], [1.766, 8.828, 17.818], [10.266, 10.042, 12.101], [4.071, 3.764, 15.551], [5.124, 7.144, 17.515], [4.996, 3.521, 11.207], [2.691, 3.817, 19.306]]}, "structure_after_r2SCAN": {"cell_angstrom": [10.5, 10.5, 29.0], "elements": "O Si O Si O O O Si Si Si Si O O O O O O O Si O O O O O O O O Si Si O O O Si Si Si Si O O O O O Si O Si Si O O Si O O O Si Si Si O O Si O O O O O O O O O O Si Si O O Si O O O O Hf O Hf O Hf O O O O O O O Hf O O O O Hf O Hf Hf Hf Hf Hf O O O O O O O O Hf Hf O O O O O O O O Hf Hf O O Hf O Hf O O Hf O Hf O Hf O O Hf O Hf O Hf Hf O Hf O O O O O O Lu Pm O Lu Lu O Pm Pm O Lu O O O O Pm O", "tags": "11100011011101111000110011011101001011001111000111100000000100000100000112211211111112122112122122112222121111211122211212222222211211212212112211111111111111111111", "positions_angstrom": [[8.529, 3.082, 14.251], [0.432, 10.281, 13.661], [4.877, 8.941, 12.563], [8.991, 2.382, 6.205], [5.299, 9.043, 7.104], [9.316, 6.219, 5.119], [0.619, 4.525, 17.784], [5.821, 0.096, 16.537], [4.609, 7.704, 7.687], [9.243, 3.441, 10.49], [5.861, 7.699, 12.405], [1.678, 0.058, 10.234], [9.418, 9.768, 7.466], [5.218, 6.295, 11.561], [6.833, 5.749, 9.482], [1.653, 8.151, 11.284], [3.475, 4.942, 9.963], [3.86, 3.095, 7.992], [1.38, 1.75, 6.564], [6.755, 5.609, 5.111], [8.043, 3.718, 11.594], [4.821, 7.601, 9.273], [10.026, 8.776, 5.118], [5.055, 3.831, 5.852], [1.752, 9.172, 13.68], [6.147, 2.59, 9.554], [8.08, 2.36, 7.559], [1.623, 7.685, 12.835], [7.936, 4.127, 13.158], [8.632, 5.579, 13.321], [10.437, 7.407, 7.317], [5.279, 0.679, 15.094], [5.292, 5.45, 5.785], [2.692, 6.386, 6.136], [2.694, 0.969, 9.314], [8.342, 5.941, 8.745], [6.821, 7.979, 11.084], [9.268, 4.904, 9.603], [0.071, 2.704, 6.477], [8.96, 0.892, 5.5], [0.202, 3.244, 11.088], [0.723, 9.388, 10.831], [2.826, 6.789, 13.214], [9.728, 6.322, 14.246], [9.948, 10.167, 5.968], [8.339, 5.241, 7.304], [8.464, 3.611, 5.286], [7.333, 1.77, 8.876], [2.689, 0.315, 15.5], [6.371, 7.054, 13.762], [10.079, 10.211, 15.037], [4.161, 2.634, 6.47], [5.199, 0.071, 7.619], [8.218, 5.172, 5.685], [0.951, 0.298, 5.966], [2.693, 2.35, 5.798], [10.4, 7.28, 5.686], [2.547, 5.174, 7.229], [3.906, 0.121, 8.597], [10.254, 8.777, 9.702], [8.208, 7.57, 8.586], [5.4, 6.366, 7.152], [3.919, 6.022, 5.102], [6.625, 0.3, 8.327], [1.715, 1.569, 8.127], [3.191, 2.114, 10.333], [4.995, 1.237, 6.493], [9.597, 8.398, 8.316], [3.162, 4.442, 8.557], [3.12, 7.67, 7.03], [1.366, 6.71, 5.284], [5.962, 6.9, 10.194], [1.118, 2.569, 20.186], [2.604, 9.581, 23.853], [2.605, 6.083, 23.858], [1.005, 5.967, 20.203], [4.411, 5.268, 19.91], [2.602, 2.581, 23.854], [3.847, 9.806, 14.055], [10.389, 5.256, 15.271], [4.547, 2.203, 18.955], [8.868, 5.181, 18.871], [8.521, 2.409, 17.051], [6.22, 6.151, 20.24], [3.189, 6.067, 16.204], [5.009, 4.334, 21.844], [5.556, 4.486, 18.383], [10.259, 4.339, 21.843], [3.755, 7.832, 23.429], [3.373, 0.748, 19.329], [8.214, 7.526, 17.689], [10.262, 7.831, 21.844], [10.682, 7.087, 13.203], [3.752, 0.832, 23.426], [7.53, 0.834, 22.041], [2.64, 0.263, 17.535], [1.169, 9.581, 22.324], [6.42, 6.083, 22.328], [1.49, 7.752, 19.378], [10.619, 0.875, 19.713], [10.256, 0.838, 21.841], [2.284, 4.334, 22.039], [10.295, 9.585, 23.792], [10.293, 2.586, 23.794], [9.231, 2.535, 19.742], [10.297, 6.083, 23.8], [7.625, 5.364, 16.441], [1.017, 9.573, 20.142], [3.886, 7.704, 17.069], [9.682, 5.961, 17.075], [7.534, 4.334, 22.038], [8.854, -0.003, 18.871], [6.315, 2.308, 20.023], [3.473, 3.643, 12.98], [5.005, 0.833, 21.844], [7.856, 6.083, 23.857], [5.046, 9.584, 23.802], [1.849, 3.145, 15.418], [7.039, 5.97, 18.457], [9.001, 0.834, 23.426], [4.566, 8.265, 15.242], [5.046, 6.081, 23.797], [9.005, 7.832, 23.428], [2.289, 7.832, 22.038], [3.752, 4.331, 23.428], [7.853, 2.585, 23.855], [7.536, 7.832, 22.04], [6.416, 2.584, 22.328], [7.855, 9.582, 23.854], [7.8, 1.679, 18.759], [0.662, 0.761, 17.707], [6.417, 9.582, 22.329], [3.348, 6.754, 19.066], [10.693, 7.535, 17.875], [1.166, 2.584, 22.325], [3.505, 1.048, 13.112], [9.003, 4.334, 23.427], [2.28, 0.832, 22.037], [10.472, 4.232, 19.714], [1.168, 6.084, 22.328], [6.091, 1.444, 17.485], [3.5, 2.206, 14.849], [5.011, 7.839, 21.847], [5.043, 2.583, 23.796], [4.657, 9.807, 17.326], [3.555, 2.123, 17.14], [7.206, 9.751, 16.338], [8.672, 2.016, 9.847], [2.673, 4.225, 17.101], [4.333, 5.568, 14.17], [0.793, 1.348, 13.52], [9.384, 9.268, 17.062], [1.938, 2.45, 12.046], [9.13, 7.421, 15.321], [10.311, 2.231, 15.554], [6.793, 3.349, 15.855], [6.321, 4.133, 13.412], [6.928, 7.624, 15.767], [2.335, 8.784, 17.799], [10.373, 9.878, 12.141], [4.574, 3.762, 15.553], [5.702, 7.1, 17.44], [5.152, 3.656, 11.242], [3.309, 3.761, 19.265]]}, "notes_on_the_results": {"known_limit": "Where our DFT code holds a lanthanide's 4f shell in the core, it uses pslibrary's PAW files with an added f projector. That projector was set by agreement with VASP, so a repeat in VASP isn't wholly independent. "}, "run_times": ["melt and quench of 2 cells with the learned potential PET-MAD, 64 runs (164 atoms): 2,799 to 5,466 s each on 4 vCPUs (AMD EPYC, Intel Xeon).", "r²SCAN relaxation in our DFT code, 128 runs (164 atoms): 192 to 1,588 s each on 16 vCPUs (AMD EPYC, Intel Xeon).", "HSE06 single point in our DFT code, 4 runs (164 atoms): 889 to 1,066 s each on 16 vCPUs (Intel Xeon)."]}